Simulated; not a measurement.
{"formula": "ZnBeF4", "space_group": "I-4", "property": "band gap", "method": {"name": "HSE06, without phonons or spin–orbit coupling, but for the values that name the coupling", "program": "dft"}, "notes": ["Coordinates of k are in the reciprocal axes of the conventional cell."], "values": {"band_gap_eV": 8.1, "gap_type": "indirect", "valence_top_at": "zone-boundary point k = (0.5, 0, 0.5)", "conduction_bottom_at": "Γ", "least_direct_gap_eV": 8.21, "least_direct_gap_at": "Γ", "band_gap_with_spin_orbit_eV": 8.09}, "structure": {"cell": {"a": 5.044, "c": 7.61}, "sites": [["Zn", "2a", 0, 0, 0], ["Be", "2c", 0, 0.5, 0.25], ["F", "8g", 0.1356, 0.2861, 0.1353]], "relaxed_in": "r²SCAN", "starting_structure": "a calculated one from the Alexandria database"}, "ground_state": {"method": "r²SCAN", "program": "dft", "energy_above_hull_meV_per_atom": 98, "band_gap_eV": 6.42, "magnetic_order": "none"}, "notes_on_the_results": {"notes": ["The gap with spin–orbit coupling is HSE06's, less the 0.01 eV that the coupling takes from the gap in r²SCAN on this structure."], "on_the_method": {"known_error": "In our tests on 19 halides to which it gave over 6 eV, HSE06 was 2 eV narrower than the measured gap on average."}}, "run_times": {"this_property": ["HSE06 single point (6 atoms, 4×4×4 k-mesh): 5 s on 16 vCPUs (Intel Xeon).", "r²SCAN+SOC single point with band energies (6 atoms, 5×5×5 k-mesh, with a search for the band edges over many further k-points): 6 s on 16 vCPUs (Intel Xeon).", "Together these used 2.9 vCPU-minutes.", "Of these, the runs added for a study of the band edges with spin–orbit coupling (methods run: r²SCAN+SOC) used 96 vCPU-seconds.", "A calculation may also rest on runs that weren't added for it."]}}